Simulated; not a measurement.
{"formula": "CrRuO4", "space_group": "Cmmm", "property": "magnetic ground state among collinear orders", "method": {"name": "r²SCAN+U (U = 1 eV on Cr)", "program": "dft", "known_error": "On oxides and halides with a U in our tests, it told rightly whether a magnet has a net moment or is an antiferromagnet in 158 of 184, missed measured ordered moments by 0.3 μB on average, and gave an order to 10 of 11 that really have none. Its competing phases and elements may have used any of our builds. Put on one zero, their energies agreed within 0.13 meV per atom in nine of ten, but about one magnetic run in fifty ended in another state."}, "notes": ["The moments are spins alone, and a site's is that within a sphere whose radius is about 0.4 of its atom's shortest bond. That holds only a third to three quarters of a 4d or 5d ion's spin.", "A label such as O1 counts that element's sites, in the structure's order.", "The polarisation is averaged over about 0.1 eV.", "Moments that are too large can reverse the polarisation's sign, as they do in iron."], "caution": "Some of these results are doubtful; see the notes after them.", "structure": {"cell": {"a": 6.368, "b": 6.486, "c": 2.945}, "sites": [["Cr", "2a", 0, 0, 0], ["Ru", "2c", 0.5, 0, 0.5], ["O", "4h", 0.1955, 0, 0.5], ["O", "4i", 0, 0.2987, 0]], "relaxed_in": "r²SCAN+U (U = 1 eV on Cr)", "starting_structure": "a calculated one from the Open Quantum Materials Database"}, "values": {"magnetic_order": "ferrimagnetic", "kind_of_order_is_decided_in_this_method": true, "net_moment_μB_per_formula_unit": 0.18, "magnetisation_T": 0.034, "site_moments_μB": {"Cr": 2.11, "Ru": -1.24, "O1": -0.15, "O2": -0.19}, "spin_polarisation_at_fermi_level_percent": 57, "list_of_orders": [{"order": "the ground state's order (spins opposed in none of the Cr–Cr pairs at 2.95 Å, all of the Cr–Ru pairs at 3.51 Å and all at 3.56 Å)", "energy_meV_per_magnetic_atom": 0}, {"order": "spins opposed in half of the Cr–Cr pairs at 2.95 Å, 3/4 of the Cr–Ru pairs at 3.51 Å and 3/4 at 3.56 Å (0.6 to 1.3 μB on Ru)", "energy_meV_per_magnetic_atom": 50}, {"order": "spins opposed in none of the Cr–Cr pairs at 2.95 Å, all of the Cr–Ru pairs at 3.51 Å and none at 3.56 Å", "energy_meV_per_magnetic_atom": 53}, {"order": "spins opposed in all of the Cr–Cr pairs at 2.95 Å, half of the Cr–Ru pairs at 3.51 Å and half at 3.56 Å", "energy_meV_per_magnetic_atom": 116}]}, "ground_state": {"method": "r²SCAN+U", "program": "dft", "energy_above_hull_meV_per_atom": 7}, "notes_on_the_results": {"notes": ["By their coarse meshes of k-points, the list's energies can be several meV off.", "Spins are parallel out to 2.95 Å, and opposed in all of the Cr–Ru pairs at 3.51 Å and in all at 3.56 Å.", "This is the lowest state found from 11 collinear starts. The list's distances and energies, per Cr or Ru atom, are from rougher runs with fewer k-points, on the structure relaxed from parallel spins. Some spins of a parallel start turned over by themselves, so there is no relaxed parallel state to compare with. The list leaves out further states, from +54 up.", "The electrons with a U may settle in several states, and this is the lowest that a search found in this cell.", "The crystal comes out as a metal with its U, which suits insulators: a U favours moments, and an order of charges or orbitals that would open a gap can be missed.", "The ground state leaves out spin–orbit coupling, which is strong on Ru, and can change or remove the moments, and with them the order and any gap."]}}